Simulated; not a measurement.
{"step": "SiHCl3* → SiCl3* + H*", "face": "Mo₅Si₃(110)", "about": "Part of a network of reactions for the thermal atomic layer deposition of Mo5Si3 on itself. The slab was cut from the crystal at rev-vdW-DF2's lattice (a = 9.661, c = 4.905 Å), and is 6.8 Å thick, with its lowest 39% of atoms held and Si outermost. In rev-vdW-DF2 it had the lowest surface energy of 18 endings of 3 low-index faces that aren't polar, each in its smallest cell, at chemical potentials midway between those of the film's equilibria with its two neighbouring solids. In rev-vdW-DF2's tests of this slab with Cl, CO and an adatom, a finer k-mesh than the energies' moved an energy of adsorption by up to 0.01 eV (0.7%), a wider cell (where the site was the same) by 0.010 eV (0.5%), and more held layers by 0.11 eV (5.8%), where the percentages are of those energies' mean size.", "method": "Plane-wave PAW DFT in our DFT code. rev-vdW-DF2 made the structures and vibrations, from starts that learned potentials proposed, and r²SCAN+rVV10, optB88-vdW and RPBE are single points on those structures. optB88-vdW is close kin to rev-vdW-DF2, so their agreement shows little, and RPBE has no dispersion, so it binds large fragments too weakly. A star marks what is adsorbed. Each fragment is alone in its cell on a clean face, where a film that grows is crowded and rough. Energies are electronic, with no zero-point energy unless they say so. The slab is Mo30Si24, with its lowest 21 atoms held, in a cell of 1.01 nm² by 25 Å, with a dipole correction. Its k-mesh is 2×2 shifted for structures and 3×3 for energies, which are extrapolated from a Gaussian smearing of 0.2 eV. Each energy had a search for lower electronic states. rev-vdW-DF2's also tested for a magnet, and the other methods have spin only where it found one. Wavenumbers are with the slab held still, so by the reduced mass the stretch of a bond to one of its atoms is too low, by up to about half where that atom is much the lighter. Reactants and products are each at their lowest found, and apart, from runs that aren't among those timed here. For a metal complex that any cycle doses, a whole silane, H2, O2, O3 and N2O, that is only among the forms in which it lands from the gas. Free molecules and solids were relaxed in rev-vdW-DF2 too, in cells and meshes of their own, and each method has one cutoff for them and the slab. Atoms count as bonded within 1.22 times the sum of their covalent radii plus 0.1 Å, and hollows of different stacking aren't told apart.", "search": "The learned potential PET-MAD began 18 scans and 40 guesses with the bonds half made, and refined the lowest, which it also tried at 24 other places. Another learned potential climbed from 32 copies of the lowest tops. DFT tried 1 of the lowest paths, and a lower one may exist. Moves between sites and conformers are taken to be faster than the step. One calculator jumped between all these structures, which is the likely cause of any warning on its trajectory's energy.", "known_errors": ["Against 15 barriers of small molecules on Ru, Rh, Ir and NiAl, derived from measurements (three are those of functionals that match molecular beams, one of them RPBE), the mean absolute error was 0.41 eV (46% of the mean size) in rev-vdW-DF2, 0.50 (55%) in r²SCAN+rVV10, 0.35 (39%) in optB88-vdW and 0.16 (18%) in RPBE. On average rev-vdW-DF2 put the 7 from the gas 0.56 eV (77%) too low, the 5 splittings on the surface 0.29 eV (31%) too low and the 3 recombinations 0.28 eV (22%) too high. In rev-vdW-DF2, 29 differences between them of over 0.2 eV (0.87 on average) were 58% off, and 86% had the right sign. So rev-vdW-DF2 missed our pass mark (0.2 eV and 25%, with differences under 50% off and 85% right in sign). RPBE met it. Trends between faces are barely tested. No measured case had a halogen, a precursor or a large ligand, or was on Mo or a silicide.", "A random 162 steps were searched again on PET-MAD alone, about three times as hard and from another seed. In rev-vdW-DF2 its top was over 0.1 eV lower (about 14% of a typical barrier) in 24, and that much higher in 11. Only 10 of the lower ones were converged saddles that lead to the products, and those were at most 0.5 eV lower.", "As a test of the program alone, VASP made r²SCAN+rVV10 single points on the same structures for 1099 steps of smaller fragments without spin. Its barriers differed from our DFT code's by a mean 0.004 eV (0.6% of their mean size), and by at most 0.03."], "outcome": "The top is a saddle that was converged on DFT's forces, with a negative curvature along its mode. DFT relaxations from its two sides gave the structures before and after it. Those could stop at 0.05 eV/Å, so either may be a shelf and no true minimum. The saddle's mode hardly changes the reacting Si–H distance, so it's mainly another motion, such as a turn, a slide or an approach to the slab.", "top_above_the_reactants_eV": {"rev-vdW-DF2": 0.08, "r²SCAN+rVV10": 0.06, "optB88-vdW": 0.11, "RPBE": 0.22, "range": "0.16 eV, 136% of their mean size (0.05 eV without RPBE)"}, "top_above_the_free_molecule_eV": {"rev-vdW-DF2": -0.31, "r²SCAN+rVV10": -0.34, "optB88-vdW": -0.36, "RPBE": 0.58, "range": "0.94 eV, 236% of their mean size (0.05 eV without RPBE)", "signs": "differ, but only by RPBE's"}, "reaction_energy_eV": {"rev-vdW-DF2": -1.29, "r²SCAN+rVV10": -1.29, "optB88-vdW": -1.19, "RPBE": -0.89, "range": "0.40 eV, 34% of their mean size (0.10 eV without RPBE)", "signs": "agree"}, "rates": {"about": "By transition-state theory, at kT/h over the highest in free energy of the top and the two sides, with no tunnelling, diffusion or count of equivalent paths. Where two fragments meet, a constant is per site, and is to be multiplied by both coverages. The adsorbate's atoms vibrate harmonically on a rigid slab, with imaginary modes and those under 50 cm⁻¹ raised to that, which understates the entropy of what is loosely bound.", "°C": [200, 300, 400], "forward": {"rev-vdW-DF2_zero_point_change_to_the_top_eV": -0.02, "rev-vdW-DF2_prefactor_over_the_top_at_300_°C_per_s": "1.4e+12", "log10_rate_constant_per_s": {"rev-vdW-DF2": [11.5, 11.7, 11.7], "r²SCAN+rVV10": [11.7, 11.8, 11.8], "optB88-vdW": [11.2, 11.4, 11.5], "RPBE": [10.0, 10.4, 10.6], "range": [1.7, 1.4, 1.2], "range_without_RPBE": [0.5, 0.4, 0.3]}}, "backward": {"rev-vdW-DF2_zero_point_change_to_the_top_eV": 0.0, "rev-vdW-DF2_prefactor_over_the_top_at_300_°C_per_s": "1.8e+13", "log10_rate_constant_per_s": {"rev-vdW-DF2": [-1.4, 1.2, 3.0], "r²SCAN+rVV10": [-1.2, 1.4, 3.2], "optB88-vdW": [-0.7, 1.8, 3.5], "RPBE": [1.4, 3.5, 5.0], "range": [2.8, 2.3, 2.0], "range_without_RPBE": [0.7, 0.6, 0.5]}}, "from_the_gas": {"about": "Of an ideal gas that is trapped at every collision, and then either leaves or takes this step, on 15 sites a nm².", "collisions_per_site_and_s_at_10_Pa": [6900.0, 6300.0, 5800.0], "log10_chance_per_collision": {"rev-vdW-DF2": [-0.8, -1.1, -1.4], "r²SCAN+rVV10": [-0.5, -0.9, -1.1], "optB88-vdW": [-0.4, -0.7, -1.0], "RPBE": [-10.1, -8.9, -8.0], "range": [9.7, 8.2, 7.0], "range_without_RPBE": [0.4, 0.4, 0.4]}}}, "in_rev-vdW-DF2": {"apart": {"SiHCl3*": "H to 1 Mo", "SiCl3*": "Cl to 1 Mo; Si to 1 Mo", "H*": "H to 2 Mo"}, "along_the_path": {"before": {"eV_against_the_top_on_the_structures_mesh": -0.04, "parting_Si2–H3_Å": 1.51, "bonded": "H to 1 Mo"}, "top": {"eV_against_the_top_on_the_structures_mesh": 0.0, "parting_Si2–H3_Å": 1.55, "bonded": "Si to 1 Mo; H to 1 Mo"}, "after": {"eV_against_the_top_on_the_structures_mesh": -0.75, "parting_Si2–H3_Å": 2.12, "bonded": "Si to 1 Mo; H to 2 Mo"}}, "at_the_top": {"bonds_to_the_slab_Å": {"Si2–Mo(s)": [3.16], "H3–Mo(s)": [1.89]}, "own_bonds_Å": {"Cl1–Si2": 2.04, "Si2–H3": 1.55, "Si2–Cl4": 2.04, "Si2–Cl5": 2.05}, "bader_charge_e": -0.12, "bader_charges_e": {"Cl1": -0.73, "Si2": 2.71, "H3": -0.64, "Cl4": -0.74, "Cl5": -0.72}, "work_function_eV": {"clean": 4.92, "with_it": 4.8}, "d_band_centre_of_the_bonded_atoms_when_clean_eV": -0.32, "largest_move_of_a_slab_atom_Å": 0.19, "wavenumbers_cm-1": "62i 15 26 33 58 97 164 168 198 275 414 555 573 969 1861", "structure_Å": "Cl1 0.00 0.00 3.30; Si2 -1.66 -0.63 2.28; H3 -1.26 -1.19 0.89; Cl4 -3.18 0.71 2.53; Cl5 -2.26 -2.42 3.07; Mo(s) -1.11 -0.43 -0.83"}}, "notes": ["SiHCl3* is taken as it lands from the gas, with no full bond from its Si to the slab. A form with one may be much lower, and may be the one in which it lands on another face.", "In RPBE the reactant lies above the free molecule at this structure, so that method's rates here mean little."], "run_times": ["a search for a fragment's poses with the learned potential PET-MAD (59 atoms): 674 s on 16 vCPUs (Intel Xeon).", "a search for a step's saddles with the learned potential PET-MAD (59 atoms): 1,278 s on 16 vCPUs (Intel Xeon).", "rev-vdW-DF2 search for a saddle and its ends in our DFT code, with the learned potential PET-MAD choosing the steps (59 atoms): 588 s on 16 vCPUs (Intel Xeon).", "rev-vdW-DF2 relaxation of a slab in our DFT code (54 atoms): 20 s on 16 vCPUs (AMD EPYC).", "rev-vdW-DF2 single point on a slab in our DFT code, with a search for lower electronic states, 3 runs (54 to 59 atoms): 17 to 352 s each on 16 vCPUs (AMD EPYC, Intel Xeon).", "r²SCAN+rVV10 single point on a slab in our DFT code, with a search for lower electronic states, 2 runs (54 to 59 atoms): 51 to 93 s each on 16 vCPUs (AMD EPYC).", "optB88-vdW single point on a slab in our DFT code, with a search for lower electronic states, 2 runs (54 to 59 atoms): 41 to 52 s each on 16 vCPUs (Intel Xeon).", "RPBE single point on a slab in our DFT code, with a search for lower electronic states, 2 runs (54 to 59 atoms): 41 to 55 s each on 16 vCPUs (Intel Xeon).", "searches for saddles and their ends with a learned potential, and not DFT (59 atoms): 13 s on one shared H100.", "rev-vdW-DF2 force constants of an adsorbate by finite differences in our DFT code (59 atoms): 637 s on 16 vCPUs (Intel Xeon)."]}